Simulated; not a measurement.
{"conductor": "W (bcc)", "boundary": "Σ3 (111)[1-10] symmetric tilt boundary", "disorientation_deg": 60.0, "guest": "O", "series": ["The resistance that guests add to the Σ3 (111)[1-10] symmetric tilt boundary of W (bcc)", "The resistance that O adds to conductors' grain boundaries"], "method": "Landauer transmission at zero bias between two semi-infinite perfect crystals, from plane-wave PAW DFT in our DFT code, in r²SCAN, PBEsol, LAK (the meta-GGA of Lebeda, Aschebrock and Kümmel) and PBEsol+SOC (with spin–orbit coupling), all on one structure. The junction's potential comes from a slab of 54 atoms, with about 15 Å or more of each crystal, k-points that span 38 Å or more, a Gaussian smearing of 0.1 eV and no search for lower electronic states. Each crystal's potential comes from a bulk run of its own. The plane waves fade out smoothly around 540 eV in r²SCAN, 510 eV in PBEsol, 570 eV in LAK and 510 eV in PBEsol+SOC. The conductance per area, G, is averaged over the electrons' energies at 300 K, with the atoms at rest, and is summed over 1,490 inequivalent k-points in r²SCAN, which the program refined. With G₁ and G₂ the perfect crystals' ballistic conductances, the specific resistance is 1/G − (1/G₁ + 1/G₂)/2, a formula that takes the arriving electrons' directions to be randomised. 1 fΩ m² is 10⁻¹⁵ Ω m². Those sizes and methods are of the cell with 5.75 guests per nm². The clean boundary has the same cutoffs, in its own repeat.", "structure_found_by": "The clean boundary is flat, ordered and at 0 K. 3,312 trials on interatomic potentials, ranked by the learned potential PET-MAD, proposed its forms. r²SCAN relaxed the best in a periodic bicrystal, whose boundaries are about 14 Å apart, and this is the lowest that ended soundly, or the simplest that ties with it. It was then set between two perfect crystals at r²SCAN's lattice, which were held at the offset of that bicrystal's grains, and r²SCAN relaxed the 20 Å between them again, in a slab with about 7 Å or more of each. At 1.44 guests per nm², a learned potential proposed the guest's sites, r²SCAN relaxed 7 of them, and the lowest sound one was taken. Each denser cell starts from that site in a smaller repeat, with no new search, so it needn't be the lowest form at its coverage, and whether it would form wasn't calculated. Every cell was relaxed as a bicrystal with guests at one of its two boundaries, whose grains could part and slide, and then between perfect crystals as the clean one was. The guests are an ordered array, and not a random one. The dilute guest had no moment over 0.1 μB, so no cell has spin.", "tests": "On 15 ordered grain boundaries in 11 conductors, 25 Å of each crystal in the slab changed the resistance by at most 0.5%. Relaxing a region about 10 Å thicker around each of those boundaries changed its resistance by at most 2%. As a second code, SIESTA with TBtrans repeated 200 of our smaller ordered boundaries in PBEsol, on the same structures and by the same formula. Of those, 95 had a guest, and 183 were drawn at random. It gave no result on 2 more. Our DFT code's whole resistance differed from SIESTA's by a median 1.3%, and by at most 20%. In seven null tests, in which the guest was the host's own atom in a shaken supercell, the resistance came within 1.5% of the clean boundary's, and our margin for a real change is twice that. Without the refined run, what the guests add in the main method moved by a median 0.2% of the clean boundary's resistance, and by at most 3%, in 51 cells of 19 cases. A null test at copper's coherent twin was then 3.6% off, so without that run the margin is 7% at a boundary that reflects under a tenth.", "lab_check": "We found no usable measurement of what a known amount of an impurity adds to a boundary's resistance. On elemental metals' clean boundaries this method missed its lab check, as in earlier studies, since real polycrystals resisted up to several times as much.", "doubts": ["Some of these results are doubtful; see the notes after them."], "the_dilute_site": {"about": "In r²SCAN, PBEsol and RPBE, on r²SCAN's structures, scaled to each method's lattice, at a fixed length and at 0 K. A negative energy favours the boundary over the guest's lowest site in the bulk. In 20 tests, twice the area moved such an energy by about 0.04 eV on average (3 to 6% of the mean size), and by 0.2 eV at most. The lab check above isn't of these energies.", "sort": "an added atom", "distance_from_the_boundary's_plane_A": 0.0, "segregation_energy_eV": {"r²SCAN": -3.36, "PBEsol": -3.15, "RPBE": -2.97}}, "by_coverage": [{"guests_per_nm2": 1.44, "guests'_spacing_along_their_rows_and_between_those_A": [9.0, 7.7], "doubts": ["Some of these results are doubtful; see the notes after them."], "results": {"r²SCAN": {"specific_resistance_fOhm_m2": 1.35, "conductance_per_fOhm_m2": 0.3956, "perfect_crystal's_ballistic_conductance_per_fOhm_m2": 0.847, "percent_of_channels_reflected": 53.3, "program's_estimate_of_the_k_sum's_error_in_the_conductance_percent": 0.9}, "PBEsol": {"specific_resistance_fOhm_m2": 1.28, "conductance_per_fOhm_m2": 0.4247, "perfect_crystal's_ballistic_conductance_per_fOhm_m2": 0.929, "percent_of_channels_reflected": 54.3, "program's_estimate_of_the_k_sum's_error_in_the_conductance_percent": 0.8}, "LAK": {"specific_resistance_fOhm_m2": 1.56, "conductance_per_fOhm_m2": 0.3432, "perfect_crystal's_ballistic_conductance_per_fOhm_m2": 0.737, "percent_of_channels_reflected": 53.4, "program's_estimate_of_the_k_sum's_error_in_the_conductance_percent": 0.7}, "PBEsol+SOC": {"specific_resistance_fOhm_m2": 1.39, "conductance_per_fOhm_m2": 0.3764, "perfect_crystal's_ballistic_conductance_per_fOhm_m2": 0.79, "percent_of_channels_reflected": 52.3, "program's_estimate_of_the_k_sum's_error_in_the_conductance_percent": 0.9}}, "clean_boundary's_specific_resistance_fOhm_m2": {"r²SCAN": 1.47, "PBEsol": 1.41, "LAK": 1.67, "PBEsol+SOC": 1.44}, "added_resistance_fOhm_m2": {"r²SCAN": -0.12, "PBEsol": -0.13, "LAK": -0.12, "PBEsol+SOC": -0.05}, "added_as_percent_of_the_clean": {"r²SCAN": -8, "PBEsol": -9, "LAK": -7, "PBEsol+SOC": -4}, "agreement": "All 4 methods with a value have it lower the resistance, by 4% to 9%.", "in_r²SCAN": {"guest's_neighbours_within_1.25_times_its_shortest_bonds_A": {"W": [2.14, 2.14, 2.21, 2.21, 2.3, 2.3]}, "widening_over_the_clean_boundary_A": 0.02, "grains'_slide_from_the_start_A": 0.0, "largest_change_in_a_distance_under_3.5_A_from_the_start_A": 0.01, "guest's_Bader_charge_e": -1.28}, "notes_on_the_results": {"doubts": ["In r²SCAN and PBEsol and LAK and PBEsol+SOC this cell or the clean one lacks the second, refined self-consistent run, so their difference is less sure."]}}, {"guests_per_nm2": 2.87, "guests'_spacing_along_their_rows_and_between_those_A": [4.5, 7.8], "doubts": ["Some of these results are doubtful; see the notes after them."], "results": {"r²SCAN": {"specific_resistance_fOhm_m2": 1.28, "conductance_per_fOhm_m2": 0.4064, "perfect_crystal's_ballistic_conductance_per_fOhm_m2": 0.844, "percent_of_channels_reflected": 51.9, "program's_estimate_of_the_k_sum's_error_in_the_conductance_percent": 0.7}, "PBEsol": {"specific_resistance_fOhm_m2": 1.18, "conductance_per_fOhm_m2": 0.4439, "perfect_crystal's_ballistic_conductance_per_fOhm_m2": 0.93, "percent_of_channels_reflected": 52.2, "program's_estimate_of_the_k_sum's_error_in_the_conductance_percent": 0.8}, "LAK": {"specific_resistance_fOhm_m2": 1.49, "conductance_per_fOhm_m2": 0.3516, "perfect_crystal's_ballistic_conductance_per_fOhm_m2": 0.737, "percent_of_channels_reflected": 52.3, "program's_estimate_of_the_k_sum's_error_in_the_conductance_percent": 0.7}, "PBEsol+SOC": {"specific_resistance_fOhm_m2": 1.36, "conductance_per_fOhm_m2": 0.3817, "perfect_crystal's_ballistic_conductance_per_fOhm_m2": 0.792, "percent_of_channels_reflected": 51.8, "program's_estimate_of_the_k_sum's_error_in_the_conductance_percent": 0.8}}, "clean_boundary's_specific_resistance_fOhm_m2": {"r²SCAN": 1.47, "PBEsol": 1.41, "LAK": 1.67, "PBEsol+SOC": 1.44}, "added_resistance_fOhm_m2": {"r²SCAN": -0.19, "PBEsol": -0.23, "LAK": -0.19, "PBEsol+SOC": -0.09}, "added_as_percent_of_the_clean": {"r²SCAN": -13, "PBEsol": -17, "LAK": -11, "PBEsol+SOC": -6}, "agreement": "All 4 methods with a value have it lower the resistance, by 6% to 17%.", "in_r²SCAN": {"guest's_neighbours_within_1.25_times_its_shortest_bonds_A": {"W": [2.14, 2.14, 2.21, 2.24, 2.24, 2.31]}, "widening_over_the_clean_boundary_A": 0.06, "grains'_slide_from_the_start_A": 0.0, "largest_change_in_a_distance_under_3.5_A_from_the_start_A": 0.1, "guest's_Bader_charge_e": -1.29}, "notes_on_the_results": {"doubts": ["The methods differ by more than twofold on what the guest adds, so its size is unsettled.", "In r²SCAN and PBEsol and LAK and PBEsol+SOC this cell or the clean one lacks the second, refined self-consistent run, so their difference is less sure."]}}, {"guests_per_nm2": 5.75, "guests'_spacing_along_their_rows_and_between_those_A": [4.5, 3.9], "doubts": ["Some of these results are doubtful; see the notes after them."], "results": {"r²SCAN": {"specific_resistance_fOhm_m2": 1.34, "conductance_per_fOhm_m2": 0.3963, "perfect_crystal's_ballistic_conductance_per_fOhm_m2": 0.845, "percent_of_channels_reflected": 53.1, "program's_estimate_of_the_k_sum's_error_in_the_conductance_percent": 0.9}, "PBEsol": {"specific_resistance_fOhm_m2": 1.22, "conductance_per_fOhm_m2": 0.4352, "perfect_crystal's_ballistic_conductance_per_fOhm_m2": 0.93, "percent_of_channels_reflected": 53.2, "program's_estimate_of_the_k_sum's_error_in_the_conductance_percent": 1.0}, "LAK": {"specific_resistance_fOhm_m2": 1.42, "conductance_per_fOhm_m2": 0.3601, "perfect_crystal's_ballistic_conductance_per_fOhm_m2": 0.738, "percent_of_channels_reflected": 51.2, "program's_estimate_of_the_k_sum's_error_in_the_conductance_percent": 0.8}, "PBEsol+SOC": {"specific_resistance_fOhm_m2": 1.58, "conductance_per_fOhm_m2": 0.3516, "perfect_crystal's_ballistic_conductance_per_fOhm_m2": 0.793, "percent_of_channels_reflected": 55.6, "program's_estimate_of_the_k_sum's_error_in_the_conductance_percent": 0.9}}, "clean_boundary's_specific_resistance_fOhm_m2": {"r²SCAN": 1.47, "PBEsol": 1.41, "LAK": 1.67, "PBEsol+SOC": 1.44}, "added_resistance_fOhm_m2": {"r²SCAN": -0.13, "PBEsol": -0.19, "LAK": -0.25, "PBEsol+SOC": 0.14}, "added_as_percent_of_the_clean": {"r²SCAN": -9, "PBEsol": -13, "LAK": -15, "PBEsol+SOC": 10}, "agreement": "The methods disagree on the sign.", "in_r²SCAN": {"guest's_neighbours_within_1.25_times_its_shortest_bonds_A": {"W": [2.12, 2.12, 2.17, 2.26, 2.26, 2.36]}, "widening_over_the_clean_boundary_A": 0.11, "grains'_slide_from_the_start_A": 0.01, "largest_change_in_a_distance_under_3.5_A_from_the_start_A": 0.1, "guest's_Bader_charge_e": -1.29}, "notes_on_the_results": {"doubts": ["The methods differ by more than twofold on what the guest adds, so its size is unsettled.", "In r²SCAN and PBEsol and LAK and PBEsol+SOC this cell or the clean one lacks the second, refined self-consistent run, so their difference is less sure."]}}], "the_boundary": {"about": "In r²SCAN, for the clean boundary in the periodic bicrystal. A bond joins atoms within 3.83 Å. An atom is disturbed if its neighbours lie, as a root mean square, over a tenth of the shortest bond from their places in either grain.", "lattice_constants_A": [3.169, 3.169, 3.169], "energy_J_m2": 2.584, "excess_volume_A3_per_A2": 0.36, "repeat's_area_A2": 17.4, "the_boundary's_plane_is": "a mirror", "disturbed_atoms_per_nm2": 28.7, "net_bonds_missing_per_nm2": 23.0, "shortest_distances_A": {"bicrystal": {"W–W": 2.49}, "bulk": {"W–W": 2.74}}}, "structure_at_5.75_guests_per_nm2": {"guest's_place_among_the_atoms_between_counted_from_0": 11, "repeat_in_the_plane_A": [[4.4816, 0.0, 0.0], [2.2408, 3.8812, 0.0]], "lower_crystal": {"fills_the_heights_below_A": 4.301, "vectors_A": [[2.2408, -3.8812, 0.0], [4.4816, 0.0, 0.0], [2.2408, -1.2937, 0.9148]], "atoms_A": [["W", 2.239, 1.297, 7.503]]}, "atoms_between_A": [["W", 2.24, 1.297, 4.757], ["W", -0.001, 0.003, 5.676], ["W", 4.48, 2.59, 6.581], ["W", 2.24, 1.296, 7.502], ["W", -0.001, 0.0, 8.424], ["W", 4.48, 2.587, 9.35], ["W", 2.239, 1.291, 10.237], ["W", 4.48, 0.01, 11.196], ["W", 4.48, 2.554, 12.101], ["W", 2.237, 1.323, 12.851], ["W", 6.695, 3.847, 14.146], ["O", 4.549, 3.523, 14.146], ["W", 2.236, 1.324, 15.441], ["W", 4.479, 2.555, 16.191], ["W", 4.48, 0.01, 17.096], ["W", 2.238, 1.291, 18.055], ["W", 4.48, 2.588, 18.942], ["W", -0.002, 0.001, 19.868], ["W", 2.239, 1.297, 20.789], ["W", 4.48, 2.591, 21.71], ["W", -0.002, 0.004, 22.616], ["W", 2.239, 1.298, 23.534]], "upper_crystal": {"fills_the_heights_above_A": 23.991, "vectors_A": [[-2.2408, 3.8812, 0.0], [-4.4816, 0.0, 0.0], [-2.2408, 1.2937, 0.9148]], "atoms_A": [["W", 2.239, 1.298, 20.789]]}}, "notes_on_the_results": {"doubts": ["The dilute search set a lower form aside, since the host changed in it or the guest left."]}, "run_times": ["r²SCAN relaxation between two leads, in our DFT code, 2 runs (37 to 38 atoms): 25 to 134 s each on 16 vCPUs (AMD EPYC, Intel Xeon).", "r²SCAN relaxation of a bicrystal and its third vector, in our DFT code, 2 runs (120 to 121 atoms): 42 to 121 s each on 32 vCPUs (AMD EPYC).", "r²SCAN relaxation between two leads, in our DFT code, 2 runs (75 to 149 atoms): 436 to 453 s each on 32 vCPUs (AMD EPYC 9755, Intel Xeon).", "r²SCAN transmission in our DFT code, 2 runs (107 to 213 atoms): 171 to 455 s each on one H100.", "PBEsol transmission in our DFT code, 2 runs (107 to 213 atoms): 166 to 408 s each on one H100.", "LAK transmission in our DFT code, in which at least one calculation stopped for want of memory (213 atoms): 1,008 s on 32 vCPUs (AMD EPYC 9755).", "LAK transmission in our DFT code, 2 runs (107 to 213 atoms): 187 to 534 s each on one H100.", "PBEsol+SOC transmission in our DFT code, 4 runs (53 to 213 atoms): 52 to 5,780 s each on one H100.", "r²SCAN transmission in our DFT code, 2 runs (53 to 54 atoms): 287 to 1,631 s each on 16 vCPUs (AMD EPYC, Intel Xeon 6975P-C).", "PBEsol transmission in our DFT code, 2 runs (53 to 54 atoms): 259 to 2,856 s each on 16 vCPUs (Intel Xeon, Intel Xeon Platinum 8488C).", "LAK transmission in our DFT code, 2 runs (53 to 54 atoms): 334 to 983 s each on 16 vCPUs (AMD EPYC 9R45, Intel Xeon).", "r²SCAN relaxation of a bicrystal and its third vector, in our DFT code, 4 runs (30 to 61 atoms): 13 to 177 s each on 16 vCPUs (AMD EPYC, Intel Xeon, Intel Xeon 6975P-C)."]}